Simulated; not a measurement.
{"formula": "Cs2Se4S", "space_group": "P-1", "property": "electric field gradients and quadrupole couplings", "method": {"name": "r²SCAN+rVV10", "program": "dft", "known_error": "In our tests on 74 crystals, 83 quadrupole couplings of various elements lay typically 10% from the measured ones, and within 25% four times in five, though small ones can be far off."}, "notes": ["The gradients are for atoms at rest. Vzz is the tensor's principal value of largest size. A coupling is the size of eQVzz/h, for the isotope's tabulated quadrupole moment Q (Stone, IAEA, INDC(NDS)-0833, 2021). A site's number counts its element's sites in the structure's order."], "caution": "The crystal's structure or ground state is in some doubt; see the notes after the results.", "values": {"sites": {"Cs1": {"Vzz_1e21_V_per_m2": 6.3, "asymmetry": 0.35, "isotope": "133Cs", "quadrupole_coupling_size_MHz": 0.523, "highest_NQR_line_MHz": 0.111}, "Cs2": {"Vzz_1e21_V_per_m2": 5.76, "asymmetry": 0.67, "isotope": "133Cs", "quadrupole_coupling_size_MHz": 0.478, "highest_NQR_line_MHz": 0.098}, "Se1": {"Vzz_1e21_V_per_m2": -58.2, "asymmetry": 0.53}, "Se2": {"Vzz_1e21_V_per_m2": 63.8, "asymmetry": 0.12}, "Se3": {"Vzz_1e21_V_per_m2": 59.9, "asymmetry": 0.28}, "Se4": {"Vzz_1e21_V_per_m2": -58.9, "asymmetry": 0.48}, "S": {"Vzz_1e21_V_per_m2": -22.9, "asymmetry": 0.64, "Vzz_axis": "at 89° to its shortest bond (to Se)", "isotope": "33S", "quadrupole_coupling_size_MHz": 38.4, "highest_NQR_line_MHz": 20.5}}}, "structure": {"cell": {"a": 7.133, "b": 7.914, "c": 9.403, "alpha": 108.14, "beta": 103.15, "gamma": 100.7}, "sites": [["Cs", "2i", 0.218, 0.1802, 0.3673], ["Cs", "2i", 0.2588, 0.5767, 0.8033], ["Se", "2i", 0.0783, 0.2372, 0.9513], ["Se", "2i", 0.2542, 0.5117, 0.167], ["Se", "2i", 0.2405, 0.7849, 0.5002], ["Se", "2i", 0.4089, 0.066, 0.7198], ["S", "2i", 0.2913, 0.0603, 0.9222]], "relaxed_in": "r²SCAN+rVV10", "starting_structure": "a calculated one from the Alexandria database"}, "ground_state": {"method": "r²SCAN+rVV10", "program": "dft", "energy_above_hull_meV_per_atom": 30, "magnetic_order": "none"}, "notes_on_the_results": {"notes": ["By Löwdin's projections, S's p orbital along the axis of Vzz holds 1.78 electrons, and the two across it 1.22 each on average. These counts move charge from anions to cations, so they compare only between sites with like neighbours, and to about 0.03 electron. In our tests such counts followed large changes of a gradient, but not always those of about 10%.", "The remaining notes are on the crystal's structure and ground state.", "The crystal's relaxation moved far from the starting structure.", "At its size, the gap in r²SCAN+rVV10 is typically 20 to 40% too narrow, by our tests, and can be under half the real one."]}, "run_times": {"this_property": ["r²SCAN+rVV10 single point with electric field gradients (14 atoms, 96 k-points): 11 s on 16 vCPUs (AMD EPYC).", "r²SCAN+rVV10 single point (14 atoms, 96 k-points): 23 s on 16 vCPUs (Intel Xeon).", "Together these used 9.1 vCPU-minutes."]}}